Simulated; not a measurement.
{"formula": "Cu3Mo2O8(OH)2", "space_group": "P2_1/c", "property": "Bader charges", "method": {"name": "r²SCAN+U (U = 3 eV on Cu and 2.7 eV on Mo), with Bader's analysis of the density", "program": "our DFT code", "known_error": "In our tests on over 100 crystals, our DFT code's and VASP's mean charges of an element differed by 0.01 e in the median, and by about 0.3 e at most, in perchlorates, where our DFT code's match a calculation with all the electrons."}, "notes": ["Sites are numbered by element in the order of the structure's list, and are given only where an element's atoms differ by 0.05 e or more.", "A Bader charge is not an oxidation state: in a salt it's usually smaller, and in an alloy it also counts how the atoms share the space.", "Our own script averages the atoms' charges, and gives any maximum of the density on a bond between two like atoms of a non-metal or metalloid to those atoms.", "The remaining notes are on the crystal's structure and ground state.", "In our tests on ten oxides and oxychlorides of divalent Cu, the gap in r²SCAN with a U missed measured ones by 0.4 eV on average, and was from 1.0 too narrow to 0.4 too wide.", "r²SCAN+U can choose the wrong magnetic order, or give one to a crystal that really has none."], "caution": "The crystal's structure or ground state is in some doubt; see the notes after the results.", "structure": {"cell": {"a": 5.396, "b": 14.001, "c": 7.184, "beta": 129.43}, "sites": [["Cu", "2a", 0, 0, 0], ["Cu", "4e", 0.3787, 0.0935, 0.5179], ["Mo", "4e", 0.419, 0.6539, 0.3763], ["O", "4e", 0.039, 0.6295, 0.0892], ["O", "4e", 0.2088, 0.531, 0.8422], ["O", "4e", 0.2676, 0.113, 0.1229], ["O", "4e", 0.4418, 0.5907, 0.5966], ["O", "4e", 0.4554, 0.7231, 0.9376], ["H", "4e", 0.088, 0.5679, 0.8759]], "relaxed_in": "r²SCAN+U (U = 3 eV on Cu and 2.7 eV on Mo)", "starting_structure": "a measured one from the Crystallography Open Database"}, "values": {"mean_charges_e": {"Cu": 1.33, "Mo": 2.77, "O": -1.08, "H": 0.62}, "charges_of_unlike_sites_e": {"O1": -1.07, "O2": -1.18, "O3": -1.06, "O4": -1.03, "O5": -1.04}, "mean_basin_volumes_Å3": {"Cu": 9.3, "Mo": 11.2, "O": 15.4, "H": 2.0}}, "ground_state": {"method": "r²SCAN+U", "program": "our DFT code", "energy_above_hull_meV_per_atom": 0, "magnetic_order": "ferrimagnetic", "kind_of_order_is_decided_in_this_method": false}, "notes_on_the_results": {"notes": ["The remaining notes are on the crystal's structure and ground state.", "The magnetic order is undecided, since the lowest states are too close to rank with confidence.", "The gap depends on the order: in r²SCAN+U and on the same k-points, another state, with opposed spins and no net moment, has a gap that is 0.05 eV wider."]}, "run_times": {"this_property": ["Our DFT code, r²SCAN+U single point with Bader charges (34 atoms, 96 k-points, spin-polarised): 84 s on 16 vCPUs (AMD EPYC)."]}}